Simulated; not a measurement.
{"formula": "TaTe3", "space_group": "P2_1/m", "property": "orbital make-up of the electronic states", "method": {"name": "r²SCAN+rVV10, with Löwdin's projections of the states", "program": "our DFT code", "known_error": "In our tests on 61 crystals, our DFT code and VASP agreed within 0.05 eV on a centre and 1 point on a share nine times in ten, but another choice of orbitals often changes a share by 10 to 60% of itself, and typically moves a centre by 0.1 eV, or by 0.3 for an early metal's d and 0.7 for a metal's p."}, "notes": ["Our DFT code projects the states on free atoms' orbitals, made orthogonal by Löwdin's method, and our own script averages over energy, so counts and shares are approximate.", "A shell's centre is the mean energy of the middle 80% of its filled states, over all its element's atoms, and its marks are the means around their 10% and 90% points. Its count includes its share of the bonds, so a formally empty shell has one too.", "Energies are from the Fermi level, and states are counted down to −17 eV. A shell may have gaps between its marks, so its centre is a mean and needn't be a level. Weight in a distant band can pull a mark far out, and the centre too.", "Densities of states are of both spins, and are converged to about 5%, except beside narrow peaks and in dips. Those at the Fermi level are averaged over about 0.1 eV, so beside a steep edge they take in its tail.", "The rest of the states lies in shells that aren't named, such as most elements' outer s, or in no orbital, as between the atoms. Most metals' empty p shells aren't projected on, so their neighbours' counts and shares take in part of that weight.", "These states are calculated without spin–orbit coupling, which would split Ta 5d and Te 5p."], "structure": {"cell": {"a": 6.263, "b": 3.667, "c": 10.104, "beta": 102.95}, "sites": [["Ta", "2e", 0.2432, 0.25, 0.1802], ["Te", "2e", 0.4477, 0.25, 0.6766], ["Te", "2e", 0.7802, 0.25, 0.0369], ["Te", "2e", 0.9321, 0.25, 0.6611]], "relaxed_in": "r²SCAN+rVV10", "starting_structure": "a calculated one from the Alexandria database"}, "values": {"filled_shells": {"Ta 5d": {"electrons_per_atom": 4.0, "centre_eV": -3.09, "lower_mark_eV": null, "upper_mark_eV": -1.0}, "Te 5s": {"electrons_per_atom": 1.8, "centre_eV": -11.64, "lower_mark_eV": -13.0, "upper_mark_eV": -7.2}, "Te 5p": {"electrons_per_atom": 4.2, "centre_eV": -3.34, "lower_mark_eV": -5.8, "upper_mark_eV": -1.2}}, "states_at_the_fermi_level_per_eV_per_atom": 0.26, "mean_states_per_eV_per_atom_in_ranges_from_the_fermi_level": {"−1.5 to 0 eV": 0.42, "−0.3 to 0 eV": 0.31, "0 to 0.3 eV": 0.41, "0 to 1.5 eV": 0.59}, "shares_at_the_fermi_level_percent": {"Te 5p": 50, "Ta 5d": 43, "Te 5s": 3, "the rest": 4}, "states_at_the_fermi_level_per_eV_per_atom_of_its_element": {"Ta 5d": 0.45, "Te 5s": 0.01, "Te 5p": 0.18}}, "ground_state": {"method": "r²SCAN+rVV10", "program": "our DFT code", "energy_above_hull_meV_per_atom": 58, "magnetic_order": "none"}, "notes_on_the_results": {"notes": ["Part of Ta 5d lies far down, among the s bands, which pull its lower mark down to −8.0 eV, so that isn't given as a value.", "Within 1.5 eV of the Fermi level the density of states, per eV and atom and averaged over about 0.1 eV, is highest (0.77) at the upper end of that range. Within 1.5 eV of the Fermi level it is lowest (0.25) at −0.45 eV.", "The remaining notes are on the crystal's structure and ground state.", "Another structure of this formula, one built by analogy with a form of TaSe₃, in space group P2_1/m too but with its atoms arranged differently, lies 56 meV per atom below the crystal."]}, "run_times": {"this_property": ["Our DFT code, r²SCAN+rVV10 single point with density of states (8 atoms, 240 k-points, 1,386-point k-mesh for the density of states): 38 s on 16 vCPUs (AMD EPYC)."]}}